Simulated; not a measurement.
{"step": "Al(Me-amd)(CH3)2* → Al(Me-amd)(CH3)* + CH3*", "abbreviations": {"Me-amd": "N,N'-dimethylacetamidinate, C4H9N2"}, "face": "Ru(10-11)", "about": "Part of a network of reactions for the thermal atomic layer deposition of Ru on itself. The slab was cut from the crystal at rev-vdW-DF2's lattice (a = 2.711, c = 4.276 Å), and is 6.5 Å thick, with its lowest 50% of atoms held. In rev-vdW-DF2 its surface energy is 10% above that of the lowest face that was tried, (0001). In rev-vdW-DF2's tests of this slab with Cl, CO and an adatom, a finer k-mesh than the energies' moved an energy of adsorption by up to 0.02 eV (1.0%), a wider cell (where the site was the same) by 0.008 eV (0.4%), and more held layers by 0.09 eV (4.8%), where the percentages are of those energies' mean size.", "method": "Plane-wave PAW DFT in our DFT code. rev-vdW-DF2 made the structures and vibrations, from starts that learned potentials proposed, and r²SCAN+rVV10, optB88-vdW and RPBE are single points on those structures. optB88-vdW is close kin to rev-vdW-DF2, so their agreement shows little, and RPBE has no dispersion, so it binds large fragments too weakly. A star marks what is adsorbed. Each fragment is alone in its cell on a clean face, where a film that grows is crowded and rough. Energies are electronic, with no zero-point energy unless they say so. The slab is Ru56, with its lowest 28 atoms held, in a cell of 0.93 nm² by 25 Å, with a dipole correction. Its k-mesh is 2×2 shifted for structures and 3×3 for energies, which are extrapolated from a Gaussian smearing of 0.2 eV. Each energy had a search for lower electronic states. rev-vdW-DF2's also tested for a magnet, and the other methods have spin only where it found one. Wavenumbers are with the slab held still, so by the reduced mass the stretch of a bond to one of its atoms is too low, by up to about half where that atom is much the lighter. Reactants and products are each at their lowest found, and apart, from runs that aren't among those timed here. Free molecules and solids were relaxed in rev-vdW-DF2 too, in cells and meshes of their own, and each method has one cutoff for them and the slab. Atoms count as bonded within 1.22 times the sum of their covalent radii plus 0.1 Å, and hollows of different stacking aren't told apart.", "search": "The learned potential PET-MAD began 18 scans and 40 guesses with the bonds half made, and refined the lowest, which it also tried at 24 other places. Another learned potential climbed from 32 copies of the lowest tops. DFT tried 3 of the lowest paths, and a lower one may exist. Moves between sites and conformers are taken to be faster than the step. One calculator jumped between all these structures, which is the likely cause of any warning on its trajectory's energy.", "known_errors": ["Against 15 barriers of small molecules on Ru, Rh, Ir and NiAl, derived from measurements (three are those of functionals that match molecular beams, one of them RPBE), the mean absolute error was 0.41 eV (46% of the mean size) in rev-vdW-DF2, 0.50 (55%) in r²SCAN+rVV10, 0.35 (39%) in optB88-vdW and 0.16 (18%) in RPBE. On average rev-vdW-DF2 put the 7 from the gas 0.56 eV (77%) too low, the 5 splittings on the surface 0.29 eV (31%) too low and the 3 recombinations 0.28 eV (22%) too high. In rev-vdW-DF2, 29 differences between them of over 0.2 eV (0.87 on average) were 58% off, and 86% had the right sign. So rev-vdW-DF2 missed our pass mark (0.2 eV and 25%, with differences under 50% off and 85% right in sign). RPBE met it. Trends between faces are barely tested. No measured case had a halogen, a precursor or a large ligand, or was on Mo or a silicide.", "In all 26 whole reactions that were checked against tabulated enthalpies (of metal halides, carbonyls and RuO₄), all four methods put the way from the gaseous precursor to the film too far uphill, by a mean 1.6 to 1.9 eV a molecule (47% to 57% of the mean size). Their spread doesn't show this error, and how it's shared among the steps is unknown.", "A random 162 steps were searched again on PET-MAD alone, about three times as hard and from another seed. In rev-vdW-DF2 its top was over 0.1 eV lower (about 14% of a typical barrier) in 24, and that much higher in 11. Only 10 of the lower ones were converged saddles that lead to the products, and those were at most 0.5 eV lower.", "As a test of the program alone, VASP made r²SCAN+rVV10 single points on the same structures for 1099 steps of smaller fragments without spin. Its barriers differed from our DFT code's by a mean 0.004 eV (0.6% of their mean size), and by at most 0.03."], "outcome": "The top is a saddle that was converged on DFT's forces, with a negative curvature along its mode. DFT relaxations from its two sides gave the structures before and after it. Those could stop at 0.05 eV/Å, so either may be a shelf and no true minimum. The saddle's mode hardly changes the reacting Al–C distance, so it's mainly another motion, such as a turn, a slide or an approach to the slab.", "top_above_the_reactants_eV": {"rev-vdW-DF2": 0.06, "r²SCAN+rVV10": 0.06, "optB88-vdW": 0.03, "RPBE": 0.11, "range": "0.08 eV, of values near zero (0.03 eV without RPBE)"}, "top_above_the_free_molecule_eV": {"rev-vdW-DF2": -3.05, "r²SCAN+rVV10": -3.56, "optB88-vdW": -2.9, "RPBE": -0.32, "range": "3.24 eV, 132% of their mean size (0.66 eV without RPBE)", "signs": "agree"}, "reaction_energy_eV": {"rev-vdW-DF2": -0.85, "r²SCAN+rVV10": -0.85, "optB88-vdW": -0.78, "RPBE": -0.97, "range": "0.19 eV, 22% of their mean size (0.07 eV without RPBE)", "signs": "agree"}, "rates": {"about": "By transition-state theory, at kT/h over the highest in free energy of the top and the two sides, with no tunnelling, diffusion or count of equivalent paths. Where two fragments meet, a constant is per site, and is to be multiplied by both coverages. The adsorbate's atoms vibrate harmonically on a rigid slab, with imaginary modes and those under 50 cm⁻¹ raised to that, which understates the entropy of what is loosely bound.", "°C": [200, 300, 400], "forward": {"rev-vdW-DF2_zero_point_change_to_the_top_eV": 0.0, "rev-vdW-DF2_prefactor_over_the_top_at_300_°C_per_s": "2.1e+12", "log10_rate_constant_per_s": {"rev-vdW-DF2": [11.7, 11.8, 11.9], "r²SCAN+rVV10": [11.6, 11.8, 11.9], "optB88-vdW": [12.0, 12.1, 12.1], "RPBE": [11.2, 11.4, 11.6], "range": [0.8, 0.7, 0.5], "range_without_RPBE": [0.4, 0.3, 0.2]}}, "backward": {"rev-vdW-DF2_zero_point_change_to_the_top_eV": 0.05, "rev-vdW-DF2_prefactor_over_the_top_at_300_°C_per_s": "4.4e+11", "log10_rate_constant_per_s": {"rev-vdW-DF2": [1.5, 3.2, 4.5], "r²SCAN+rVV10": [1.4, 3.2, 4.4], "optB88-vdW": [2.5, 4.1, 5.2], "RPBE": [-0.3, 1.8, 3.2], "range": [2.8, 2.3, 2.0], "range_without_RPBE": [1.1, 0.9, 0.8]}}, "from_the_gas": {"about": "Of an ideal gas that is trapped at every collision, and then either leaves or takes this step, on 15 sites a nm².", "collisions_per_site_and_s_at_10_Pa": [6800.0, 6200.0, 5700.0], "log10_chance_per_collision": {"rev-vdW-DF2": [0.0, 0.0, 0.0], "r²SCAN+rVV10": [0.0, 0.0, 0.0], "optB88-vdW": [0.0, 0.0, 0.0], "RPBE": [-6.5, -7.1, -7.4], "range": [6.5, 7.1, 7.4], "range_without_RPBE": [0.0, 0.0, 0.0]}}}, "in_rev-vdW-DF2": {"apart": {"Al(Me-amd)(CH3)2*": "Al to 3 Ru; C to 2 Ru; H to 1 Ru; N to 1 Ru; C to 1 Ru; N to 2 Ru", "Al(Me-amd)(CH3)*": "Al to 4 Ru; N to 1 Ru; C to 1 Ru; N to 2 Ru", "CH3*": "C to 3 Ru"}, "along_the_path": {"before": {"eV_against_the_top_on_the_structures_mesh": -0.02, "parting_Al1–C6_Å": 2.28, "bonded": "Al to 4 Ru; C to 1 Ru (×2); N to 1 Ru; N to 2 Ru"}, "top": {"eV_against_the_top_on_the_structures_mesh": 0.0, "parting_Al1–C6_Å": 2.33, "bonded": "Al to 4 Ru; C to 1 Ru (×2); N to 1 Ru; N to 2 Ru"}, "after": {"eV_against_the_top_on_the_structures_mesh": -0.3, "parting_Al1–C6_Å": 3.11, "bonded": "Al to 4 Ru; C to 2 Ru; H to 1 Ru; N to 1 Ru; C to 1 Ru; N to 2 Ru"}}, "at_the_top": {"bonds_to_the_slab_Å": {"Al1–Ru(s)": [2.48, 2.57, 2.71, 2.82], "C6–Ru(s)": [2.22], "N14–Ru(s)": [2.3], "C15–Ru(s)": [2.09], "N20–Ru(s)": [2.09, 2.17]}, "own_bonds_Å": {"Al1–C2": 2.02, "Al1–C6": 2.33, "Al1–N14": 1.93, "C10–N14": 1.47, "N14–C15": 1.48, "C15–C16": 1.52, "C15–N20": 1.47, "N20–C21": 1.48}, "bader_charge_e": -0.02, "bader_charges_e": {"Al1": 2.17, "C2": -0.68, "C6": -0.39, "C10": 0.31, "N14": -1.24, "C15": 0.45, "C16": 0.01, "N20": -0.98, "C21": 0.3}, "work_function_eV": {"clean": 5.2, "with_it": 3.88}, "d_band_centre_of_the_bonded_atoms_when_clean_eV": -1.38, "largest_move_of_a_slab_atom_Å": 0.14, "wavenumbers_cm-1": "99i 78 105 115 137 151 167 176 189 192 214 245 259 279 283 298 303 318 330 354 364 401 424 506 531 578 592 623 653 661 681 745 835 983 1013 1043 1055 1073 1079 1110 1123 1169 1174 1210 1339 1356 1367 1373 1379 1387 1395 1408 1412 1417 1428 1435 1443 2774 2831 2849 2854 2889 2906 2926 2954 2975 2993 2996 2999 3014 3030 3031", "structure_Å": "Al1 0.00 0.00 1.71; C2 -1.07 -1.26 2.86; H3 -0.46 -1.64 3.70; H4 -1.48 -2.17 2.37; H5 -1.93 -0.71 3.26; C6 -1.26 1.89 2.24; H7 -2.29 1.71 2.58; H8 -1.06 2.97 2.28; H9 -0.62 1.49 3.06; C10 2.12 1.79 2.85; H11 3.07 2.26 2.52; H12 1.34 2.55 2.74; H13 2.22 1.51 3.91; N14 1.80 0.62 2.02; C15 2.90 -0.36 1.89; C16 3.93 -0.36 3.01; H17 4.66 -1.16 2.83; H18 3.46 -0.52 4.00; H19 4.49 0.59 3.04; N20 2.40 -1.70 1.56; C21 2.03 -2.56 2.71; H22 1.56 -1.96 3.51; H23 2.93 -3.04 3.13; H24 1.34 -3.34 2.38; Ru(s) 1.47 1.30 -0.16; Ru(s) 1.41 -1.44 -0.26; Ru(s) -1.26 1.38 0.08; Ru(s) -1.29 -1.45 0.02; Ru(s) 3.74 -0.02 0.00; Ru(s) 3.61 -2.71 0.07"}}, "notes": ["No barrier was sought between the gas and its adsorbed state."], "run_times": ["a search for a fragment's poses with the learned potential PET-MAD (80 atoms): 1,293 s on 16 vCPUs (Intel Xeon).", "a search for a step's saddles with the learned potential PET-MAD (80 atoms): 909 s on 16 vCPUs (Intel Xeon).", "rev-vdW-DF2 search for a saddle and its ends in our DFT code, with the learned potential PET-MAD choosing the steps, 2 runs (80 atoms): 373 to 706 s each on 16 vCPUs (AMD EPYC, Intel Xeon).", "rev-vdW-DF2 relaxation of a slab in our DFT code (56 atoms): 27 s on 16 vCPUs (AMD EPYC).", "rev-vdW-DF2 single point on a slab in our DFT code, with a search for lower electronic states, 3 runs (56 to 80 atoms): 19 to 386 s each on 16 vCPUs (AMD EPYC).", "r²SCAN+rVV10 single point on a slab in our DFT code, with a search for lower electronic states, 2 runs (56 to 80 atoms): 107 to 169 s each on 16 vCPUs (AMD EPYC).", "optB88-vdW single point on a slab in our DFT code, with a search for lower electronic states, 2 runs (56 to 80 atoms): 68 to 102 s each on 16 vCPUs (Intel Xeon).", "RPBE single point on a slab in our DFT code, with a search for lower electronic states, 2 runs (56 to 80 atoms): 29 to 66 s each on 16 vCPUs (AMD EPYC).", "searches for saddles and their ends with a learned potential, and not DFT (80 atoms): 36 s on one shared H100.", "rev-vdW-DF2 force constants of an adsorbate by finite differences in our DFT code, 4 runs (80 atoms): 624 to 2,462 s each on 16 vCPUs (Intel Xeon)."]}